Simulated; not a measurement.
{"formula": "BaMoO4", "space_group": "I4_1/a", "property": "the optical frequencies, with the atoms that move in each", "method": {"name": "lattice dynamics at Γ, starting from the crystal as relaxed in PBE0", "program": "our DFT code", "run_in": "PBE0", "as_run": ["Our DFT code calculated the vibrations at Γ by perturbation theory in PBE0, for the relaxed crystal. The force constants come from a coarser k-mesh than usual, and are corrected by the change that r²SCAN shows between the two."], "in_general": "The harmonic frequencies at the zone centre of the primitive cell are calculated in the ground state's own method and magnetic order, for a metal or an insulator. They leave out the longitudinal shift, anharmonicity and the rest of the zone, so they can't show that a crystal is stable. Against 15 or more crystals' measurements, r²SCAN's and HSE06's highest frequency was typically 2 or 3% off, more if soft. Our DFT code gives the force constants, or VASP the forces on displaced atoms, from which our own scripts take them. The scripts impose the crystal's symmetry and the acoustic sum rule, and find the modes."}, "notes": ["Our DFT code calculated the vibrations at Γ by perturbation theory in PBE0, for the relaxed crystal. The force constants come from a coarser k-mesh than usual, and are corrected by the change that r²SCAN shows between the two."], "structure": {"origin_choice": 2, "cell": {"a": 5.62, "c": 12.788}, "sites": [["Ba", "4a", 0, 0.25, 0.125], ["Mo", "4b", 0, 0.25, 0.625], ["O", "16f", 0.1181, 0.0184, 0.7016]], "relaxed_in": "PBE0", "starting_structure": "a measured one from the Crystallography Open Database"}, "values": {"lowest_optical_vibration_at_Γ_in_cm⁻¹": 80, "highest_vibration_at_Γ_without_the_longitudinal_shift_in_cm⁻¹": 938}, "notes_on_the_results": {"notes": ["Optical vibrations at Γ in cm⁻¹, each with the element that has the largest share of its kinetic energy: 80 (52% Mo), 81 (×2, 76% Ba), 102 (×2, 52% O), 106 (×2, 42% Mo), 118 (53% Ba), 126 (74% Ba), 136 (×2, 67% O), 149 (100% O), 188 (×2, 86% O), 206 (100% O), 291 (85% O), 324 (×2, 82% O), 326 (100% O), 327 (99% O), 358 (92% O), 367 (×2, 88% O), 376 (97% O), 377 (100% O), 813 (×2, 77% O), 817 (80% O), 829 (×2, 77% O), 861 (78% O), 936 (100% O), 938 (100% O). In a polar crystal these are the transverse frequencies.", "Each element's frequency in cm⁻¹, if one of its atoms moved in every primitive cell, all in step, with the other atoms held, as a root mean square over sites and directions: Ba 95, Mo 417 and O 509. The root mean square of all the frequencies at Γ, with the three acoustic ones as zero, is 451 cm⁻¹."]}, "run_times": {"this_calculation": ["Our DFT code, PBE0 DFPT Γ-point phonons with their ground state (12 atoms, 3×3×3 k-mesh): 4.7 min on 16 vCPUs (Intel Xeon).", "Our DFT code, r²SCAN DFPT Γ-point phonons with their ground state, 2 runs (12 atoms): 1.8 min (3×3×3 k-mesh) and 4.9 min (4×4×4 k-mesh) on 16 vCPUs (Intel Xeon).", "Together these used 3.0 vCPU-hours."]}}